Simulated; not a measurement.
{"formula": "Ba2LaIn3", "space_group": "Cmmm", "property": "optical response and colour of a metal", "method": {"name": "r²SCAN", "program": "dft", "known_error": "In our tests on 21 metals, its reflectance near 633 nm missed the measured one by 4 percentage points in the median, but by 19 to 28 in copper, TiN and AuAl₂, and in an earlier test by 38 in VN."}, "notes": ["The spectrum is that of independent particles, without local fields or spin–orbit coupling. The free electrons' damping isn't calculated, but taken as 0.1 eV. The transitions between bands are smeared by 0.1 eV, and their lifetimes, which would smooth peaks and dips, are left out.", "A reflectance is a flat surface's at normal incidence, and the colour is that of its mirror reflection in daylight. They and ε are means over polarisations. The film is free-standing and has that mean ε, and the sunlight is AM1.5G. The sphere is far smaller than the wavelength, and a value for a range is a mean over photon energy.", "r²SCAN misplaces the f levels of La, so the transitions from or to them are unreliable.", "The lowest plasmon is taken as the first energy at which ε₁ rises through zero with an ε₂ under 2, or under 5 if that zero is sharp. The strongest peak of energy loss can lie far higher. Over 8 eV ε₁ often grazes zero, so the plasmon can be many eV wide, and another zero could have counted. Its energy hasn't been tested against measurement."], "structure": {"cell": {"a": 5.899, "b": 17.948, "c": 8.165}, "sites": [["Ba", "2a", 0, 0, 0], ["Ba", "2d", 0, 0, 0.5], ["Ba", "4i", 0, 0.3332, 0], ["La", "4j", 0, 0.3459, 0.5], ["In", "4l", 0, 0.5, 0.2557], ["In", "8n", 0, 0.1791, 0.2939]], "relaxed_in": "r²SCAN", "starting_structure": "a calculated one from the Alexandria database"}, "values": {"unscreened_plasma_energy_of_free_electrons_eV": 2.3, "least_unscreened_plasma_energy_over_polarisations_eV": 1.69, "polarisation_of_plasmon_and_onset": "along b", "lowest_plasmon_eV": 9.73, "interband_onset_eV": null, "reflectance_percent": {"450 nm": 56, "550 nm": 64, "633 nm": 63, "650 nm": 63}, "permittivity_at_633_nm": {"ε1": -8.4, "ε2": 20}, "interband_ε2": {"0.5 eV": 71, "0.75 eV": 34, "1 eV": 24, "1.25 eV": 27, "1.5 eV": 28, "2 eV": 19, "3 eV": 6.6, "5 eV": 4.6}, "plasmonic_quality_−ε1/ε2_at_633_nm": 0.43, "colour_CIELAB": {"L*": 84, "a*": -3, "b*": 6, "C*": 7}, "sunlight_absorbed_by_an_opaque_piece_percent": 40, "daylight_through_a_10_nm_film_percent": 29, "width_of_hyperbolic_range_eV": 0.0, "absorption_of_a_small_sphere_in_water_um2_per_um3": {"400 to 700 nm": 26, "700 to 1350 nm": 5.3}, "mean_interband_ε2_from_800_to_2500_nm": 32}, "ground_state": {"method": "r²SCAN", "program": "dft", "energy_above_hull_meV_per_atom": 54, "magnetic_order": "none"}, "notes_on_the_results": {"notes": ["The free electrons' plasma energy is 2.30 eV (2.3 along a, 2.8 along b and 1.7 along c). The plasmon is given for light polarised along b, where the crystal conducts best. That polarisation's ε₁ first rises through zero at 1.10 eV, but with an ε₂ of 21 that is too damped to count as a plasmon. The lowest zero that is sharp, or has little loss, is the plasmon at 9.73 eV.", "For light polarised along b, the ε₂ of the transitions between bands is already over 1 at 0.3 eV, the lowest energy that is looked at, so no onset is given. A clear window, in which it stays under 1 just above the plasmon, is looked for only where the plasmon lies under 5 eV.", "At 633 nm, depending on the polarisation, it reflects 65% along a, 62% along b and 61% along c, a contrast of 4 points.", "The absorption of a small sphere of it in water has no strong, clear peak between 0.5 and 5 eV, but rises to 107 μm² per μm³ by 5 eV. The sphere's plasmon needs ε₁ near −3.5 and a small ε₂.", "From 0.76 eV to 1.12 eV, ε₁ is negative for one polarisation and positive for another, and that is the widest of several such stretches. But to count as hyperbolic it has to be larger in size than ε₂ in both, and no such range is 0.05 eV wide. Within that stretch it comes nearest at 0.98 eV, where ε is −6.7 + 27i along a, −4.7 + 20i along b and 6.4 + 27i along c."]}, "run_times": {"this_property": ["r²SCAN single point with independent-particle optics (12 atoms, 144 k-points, 230 bands, k·p interpolation between the k-points): 3.9 min on 4 vCPUs (AMD EPYC)."]}}